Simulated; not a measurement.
{"series": "dissociative adsorption, as the site changes (reaction: SbCl₃(g) → SbCl₂* + Cl*; crystal: Si; face: (001)-2×1; cover of the other sites: H)", "what_changes": "the site", "about": "These values are gathered from the members' own records, and the series may have further members that aren't given here. A pair of members is compared in the methods that have both. The methods disagree on it if two put it in opposite orders, each by more than any stated margin, and it's otherwise too close to tell if one is within that margin. Signs are counted likewise. A percentage is null where the mean size is within the margin. Agreement between methods doesn't show that they're right.", "quantities": [{"quantity": "the reaction energy, in eV", "methods_and_checks": [{"for": ["at neighbouring atoms of two dimers in one row (bare Si and bare Si)"], "about": "Plane-wave PAW DFT on slabs in the DFT code, with no zero-point terms. A learned potential proposed the structures, r²SCAN+rVV10 converged them, and any other method is a single point on those. This sort of step missed our check against measurements. Against 3 measured activation energies of hydrides' and HCl's sticking on Si(001) and Ge(001), with zero-point terms added and the lowest of our mechanisms for each, r²SCAN+rVV10 was off by 0.33 eV on average (98% of their mean size), and too low in each. On the same structures the error was 0.26 eV (77%) in HSE06-D3(BJ), 0.21 eV (62%) in rev-vdW-DF2, 0.19 eV (57%) in RPBE. An apparent activation energy of sticking is only a rough measure of the saddle's energy from the gas. RPBE has no dispersion term, so can put a state that dispersion binds, as it does a large adsorbed molecule, far too high. The methods' agreement is therefore also counted without it."}, {"for": ["at the two atoms of one dimer (bare Si and bare Si)"], "about": "Plane-wave PAW DFT on slabs in the DFT code, with no zero-point terms. A learned potential proposed the structures, r²SCAN+rVV10 converged them, and any other method is a single point on those. This sort of step missed our check against measurements. Against 3 measured activation energies of hydrides' and HCl's sticking on Si(001) and Ge(001), with zero-point terms added and the lowest of our mechanisms for each, r²SCAN+rVV10 was off by 0.33 eV on average (98% of their mean size), and too low in each. On the same structures the error was 0.26 eV (77%) in HSE06-D3(BJ), 0.21 eV (62%) in rev-vdW-DF2, 0.19 eV (57%) in RPBE. An apparent activation energy of sticking is only a rough measure of the saddle's energy from the gas. RPBE has no dispersion term, so can put a state that dispersion binds, as it does a large adsorbed molecule, far too high. The methods' agreement is therefore also counted without it. A value “on a cluster” is a hybrid's on the slab, corrected to the named method on a cluster that is cut from it, and so isn't independent of that hybrid's."}], "members": [{"member": "at neighbouring atoms of two dimers in one row (bare Si and bare Si)", "r²SCAN+rVV10": -3.11, "HSE06-D3(BJ)": -3.43, "rev-vdW-DF2": -3.08, "RPBE": -2.13, "ωB97M-V": -3.6}, {"member": "at the two atoms of one dimer (bare Si and bare Si)", "r²SCAN+rVV10": -3.02, "HSE06-D3(BJ)": -3.31, "rev-vdW-DF2": -2.79, "RPBE": -1.79}], "agreement": {"margin": 0.03, "all methods but RPBE": {"on_each_member's_sign": {"agree": 2, "disagree": 0}, "on_each_pair's_order": {"agree": 1, "disagree": 0}}, "all methods": {"on_each_member's_sign": {"agree": 2, "disagree": 0}, "on_each_pair's_order": {"agree": 1, "disagree": 0}}, "HSE06-D3(BJ) against r²SCAN+rVV10": {"on_each_member's_sign": {"agree": 2, "disagree": 0}, "on_each_pair's_order": {"agree": 1, "disagree": 0}, "mean_difference": -0.305, "mean_absolute_difference_as_percent_of_the_mean_size": 10.0, "mean_absolute_difference_in_changes_between_members_as_percent_of_their_mean_size": 33.3}, "rev-vdW-DF2 against r²SCAN+rVV10": {"on_each_member's_sign": {"agree": 2, "disagree": 0}, "on_each_pair's_order": {"agree": 1, "disagree": 0}, "mean_difference": 0.13, "mean_absolute_difference_as_percent_of_the_mean_size": 4.2, "mean_absolute_difference_in_changes_between_members_as_percent_of_their_mean_size": 222.2}, "RPBE against r²SCAN+rVV10": {"on_each_member's_sign": {"agree": 2, "disagree": 0}, "on_each_pair's_order": {"agree": 1, "disagree": 0}, "mean_difference": 1.1, "mean_absolute_difference_as_percent_of_the_mean_size": 36.1, "mean_absolute_difference_in_changes_between_members_as_percent_of_their_mean_size": 277.8}}}]}